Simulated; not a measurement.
{"formula": "SrC2", "space_group": "C2/m", "property": "band gap", "method": {"name": "HSE06, without phonons or spin–orbit coupling, but for the values that name the coupling", "program": "dft", "known_error": "In our tests on 150 semiconductors to which it gave 1 to 4 eV, HSE06 missed the measured gap by 0.3 eV on average, and was up to about 1 eV too narrow in ionic ones."}, "notes": ["HSE06's band edges were sought on its k-mesh, at points where the ground state's bands lie at or near their edges, and where its own levels pointed to a narrower gap. So a place that symmetry doesn't fix is usually taken from those bands, and is only rough.", "Coordinates of k are in the reciprocal axes of the conventional cell."], "values": {"band_gap_eV": 3.72, "gap_type": "indirect", "valence_top_at": "near k = (0.77, 0, −0.31)", "conduction_bottom_at": "zone-boundary point k = (0.5, 0.5, −0.5)", "least_direct_gap_eV": 3.99, "least_direct_gap_at": "zone-boundary point k = (0.5, 0.5, −0.5)", "band_gap_with_spin_orbit_eV": 3.71}, "structure": {"cell": {"a": 7.624, "b": 4.094, "c": 7.809, "beta": 107.7}, "sites": [["Sr", "4i", 0.2058, 0, 0.2474], ["C", "4i", 0.0757, 0, 0.5606], ["C", "4i", 0.4567, 0, 0.0564]], "relaxed_in": "r²SCAN", "starting_structure": "a calculated one from the Alexandria database"}, "ground_state": {"method": "r²SCAN", "program": "dft", "energy_above_hull_meV_per_atom": 8, "band_gap_eV": 2.78, "magnetic_order": "none"}, "notes_on_the_results": {"notes": ["The gap with spin–orbit coupling is HSE06's, less the 0.01 eV that the coupling takes from the gap in r²SCAN on this structure."]}, "run_times": {"this_property": ["HSE06 single point with band energies (6 atoms, 100 k-points, bands at 4 k-points): 10 s on 16 vCPUs (AMD EPYC).", "r²SCAN+SOC single point with band energies (6 atoms, 100 k-points, with a search for the band edges over many further k-points): 6 s on 16 vCPUs (Intel Xeon).", "Together these used 4.3 vCPU-minutes.", "Of these, the runs added for a study of the band edges with spin–orbit coupling (methods run: r²SCAN+SOC) used 96 vCPU-seconds.", "A calculation may also rest on runs that weren't added for it."]}}